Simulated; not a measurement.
{"formula": "LiMg14MnO16", "space_group": "Pmmm", "property": "magnetic ground state among collinear orders", "method": {"name": "r²SCAN+U (U = 1.7 eV on Mn)", "program": "dft", "known_error": "On oxides and halides with a U in our tests, it told rightly whether a magnet has a net moment or is an antiferromagnet in 158 of 184, missed measured ordered moments by 0.3 μB on average, and gave an order to 10 of 11 that really have none. Its competing phases and elements may have used any of our builds. Put on one zero, their energies agreed within 0.13 meV per atom in nine of ten, but about one magnetic run in fifty ended in another state."}, "notes": ["The moments are spins alone, and a site's is that within a sphere whose radius is about 0.4 of its atom's shortest bond.", "A label such as O3 counts that element's sites, in the structure's order.", "In our tests on oxides, the gap in r²SCAN with a U missed measured ones by 0.5 eV on average, and was about as often too wide as too narrow."], "caution": "Some of these results are doubtful; see the notes after them.", "values": {"magnetic_order": "ferromagnetic", "kind_of_order_is_decided_in_this_method": false, "net_moment_μB_per_formula_unit": 4.0, "magnetisation_T": 0.16, "site_moments_μB": {"Mn": 3.36, "O3": 0.05, "O8": 0.03}, "list_of_orders": [{"order": "parallel spins", "energy_meV_per_magnetic_atom": 0}, {"order": "spins opposed in none of the Mn–Mn pairs at 4.21 Å, none at 8.38 Å and all at 8.43 Å", "energy_meV_per_magnetic_atom": 0.0}, {"order": "spins opposed in none of the Mn–Mn pairs at 4.21 Å, all at 8.38 Å and none at 8.43 Å", "energy_meV_per_magnetic_atom": 0.0}, {"order": "spins opposed in none of the Mn–Mn pairs at 4.21 Å, all at 8.38 Å and all at 8.43 Å", "energy_meV_per_magnetic_atom": 0.1}, {"order": "spins opposed in all of the Mn–Mn pairs at 4.21 Å, all at 8.38 Å and all at 8.43 Å", "energy_meV_per_magnetic_atom": 7.7}]}, "structure": {"cell": {"a": 4.206, "b": 8.375, "c": 8.426}, "sites": [["Li", "1a", 0, 0, 0], ["Mg", "1c", 0, 0, 0.5], ["Mg", "1g", 0, 0.5, 0.5], ["Mg", "2o", 0.5, 0.2421, 0], ["Mg", "2p", 0.5, 0.2477, 0.5], ["Mg", "2s", 0.5, 0, 0.2443], ["Mg", "2t", 0.5, 0.5, 0.2523], ["Mg", "4u", 0, 0.2448, 0.2507], ["Mn", "1e", 0, 0.5, 0], ["O", "1b", 0.5, 0, 0], ["O", "1d", 0.5, 0, 0.5], ["O", "1f", 0.5, 0.5, 0], ["O", "1h", 0.5, 0.5, 0.5], ["O", "2m", 0, 0.2715, 0], ["O", "2n", 0, 0.2523, 0.5], ["O", "2q", 0, 0, 0.254], ["O", "2r", 0, 0.5, 0.2495], ["O", "4v", 0.5, 0.2515, 0.2486]], "relaxed_in": "r²SCAN+U (U = 1.7 eV on Mn)", "starting_structure": "a calculated one from the Materials Project"}, "ground_state": {"method": "r²SCAN+U", "program": "dft", "energy_above_hull_meV_per_atom": 14}, "notes_on_the_results": {"notes": ["By their coarse meshes of k-points, the list's energies can be several meV off.", "The magnetic order is undecided, since the lowest states are too close to rank with confidence. One of them has opposed spins and no net moment, and the values are for another. The pairs that O bridges at over 140° are Mn–O–Mn at 4.21 Å (180°).", "This is the lowest state found from nine collinear starts. The list's distances and energies, per Mn, are from rougher runs with fewer k-points, on the structure relaxed from parallel spins. With the full k-points, and relaxed only where that promised a gain, the best other state lies within 0.1 meV per Mn of it. The gap depends on the order: in r²SCAN+U and on the same k-points, another state, with opposed spins and no net moment, has a gap that is 0.09 eV wider. The list leaves out further states, from +4.5 up.", "The electrons with a U may settle in several states, and this is the lowest that a search found in this cell."]}}